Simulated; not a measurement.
{"formula": "SrSc2S4", "space_group": "Pnma", "property": "point defect", "of": {"defect": "Mn on Sc's site", "site": ["Sc", "4c", 0.0811, 0.25, 0.9014]}, "method": {"name": "r²SCAN supercell at one k-point, searched from several starting structures in PBEsol, corrected for its size, and set against HSE06's band edges", "program": "VASP 6.6.1, with our DFT code for the band edges and the permittivity, and pydefect 0.10.1 for the correction", "known_error": "Twenty-nine levels of Ti to Cu, nearly all in tetrahedral semiconductors, were 0.2 eV from measured ones on average, but both in gaps of over 3.5 eV were 0.8 too high; formation energies were 0.5 eV off for Schottky and Frenkel pairs, nearly all in halides, and a like calculation of neutral oxygen vacancies was 0.8 eV off."}, "notes": ["Only the nearest neighbours are listed, so longer bonds may be left out.", "The remaining notes are on the crystal's structure and ground state.", "The gap in r²SCAN is typically 20 to 30% too narrow, by our tests."], "caution": "Some of these results are doubtful; see the notes after them.", "structure": {"cell": {"a": 11.692, "b": 3.793, "c": 13.707}, "sites": [["Sr", "4c", 0.2392, 0.25, 0.1661], ["Sc", "4c", 0.0598, 0.25, 0.3903], ["Sc", "4c", 0.0811, 0.25, 0.9014], ["S", "4c", 0.0863, 0.25, 0.5747], ["S", "4c", 0.2964, 0.25, 0.8398], ["S", "4c", 0.3777, 0.25, 0.5269], ["S", "4c", 0.4721, 0.25, 0.2844]], "relaxed_in": "r²SCAN", "starting_structure": "a measured one from the Crystallography Open Database"}, "values": {"host_band_gap_eV": 2.33, "stable_charges": [1, 0, -1], "transition_levels": [{"charges": "+1/0", "above_valence_band_eV": 0.75, "below_conduction_band_eV": 1.58}, {"charges": "0/-1", "above_valence_band_eV": 1.06, "below_conduction_band_eV": 1.27}], "formation_energy_with_fermi_level_at_valence_band_top_eV": {"+1": -0.21, "0": 0.54, "-1": 1.6}, "formation_energy_with_fermi_level_in_mid_gap_eV": 0.44, "growth_for_these_energies": {"favours_the_defect": "most", "chemical_potentials_from_elements_at_0_K_eV": {"Mn": -2.14, "Sc": -5.47}, "in_equilibrium_with": ["solid SrS from the Materials Project", "solid MnS from the Materials Project", "solid MnS₂ (structure by analogy)"]}, "unpaired_electrons": {"+1": 3, "0": 4, "-1": 5}, "capture_of_a_carrier": {"charge_before": 0, "captures": "electron", "zero_phonon_line_eV": 1.27, "relaxation_energy_eV": 0.56, "mean_phonon_energy_meV": 34, "huang_rhys_factor": 16.5, "classical_barrier_to_nonradiative_capture_eV": 0.23, "emission_peak_if_radiative_eV": 0.71, "emission_width_at_300_K_eV": 0.43}}, "ground_state": {"method": "r²SCAN", "program": "our DFT code", "energy_above_hull_meV_per_atom": 0, "magnetic_order": "none"}, "notes_on_the_results": {"notes": ["Charges from +4 to −4 were calculated, in a supercell of 84 atoms whose images lie 11.4 Å apart. There, at one mean-value k-point, away from Γ, VASP relaxed 55 defect structures with PBEsol, and then, with r²SCAN, the best at each charge that the defect held. A relaxation stops, often at its first step in the second functional, once it is predicted to gain under 4 meV more in the first or 8 meV in the second, and that gain is counted. One that runs out of steps may have up to 50 meV left. The size correction (after Kumagai and Oba) uses a static permittivity of 15.1 to 18.8 by axis. Of two sites it is on the one that is lowest at a charge of +4, by 0.15 eV in PBEsol. Its other charges were started only there, and on another site its levels may differ.", "Aligned by the mean electrostatic potential, HSE06's valence-band top lies 0.34 eV below r²SCAN's, and its conduction-band bottom 0.26 eV above r²SCAN's, whose gap is 1.73 eV with the supercell's settings. Unless it is said below, a deep level stays put while those edges move, so its depth changes by that edge's shift.", "At a charge of +1, with three unpaired electrons and 90% of the atoms' spin on one Mn, it has 6 S at 2.38 to 2.55 Å, where Sc had 6 S at 2.56 to 2.65 Å. At a charge of 0, with four unpaired electrons and 92% of the atoms' spin on one Mn, it has 6 S at 2.41 to 2.73 Å, where Sc had 6 S at 2.56 to 2.65 Å. At a charge of −1, with five unpaired electrons and 95% of the atoms' spin on one Mn, it has 6 S at 2.56 to 2.69 Å, where Sc had 6 S at 2.56 to 2.65 Å.", "At a charge of 0 the defect can capture an electron from the conduction-band bottom, which frees 1.27 eV. The atoms then move, by 2.2 amu^½ Å in mass-weighted distance, and give 0.56 eV to phonons, so the emission peaks at 0.71 eV. Of that relaxation, 0.14 eV is the correction for the cell's size, mostly for the ions' polarisation beyond it. The motion and its forces are only those within the cell. By the forces that set off that motion, the phonons' mean energy is 34 meV, and so the Huang–Rhys factor is 17. That makes the band 0.32 eV wide at half its height in the cold, and 0.43 eV at 300 K. The two states' parabolas cross 0.23 eV up, which is the classical barrier to capture without light. Any error in HSE06's gap passes into these energies. Stiff modes rule the phonons' mean energy, so the Huang–Rhys factor is a lower bound. This isn't the light of a transition within Mn's own d or f shells, which wasn't calculated. In our tests in GaN, this method's emission peaks were 0.15 to 0.9 eV too low.", "At a charge of 0 and −3 at least one starting structure didn't settle, or rearranged the whole cell, and is left out. Where Mn has a partly filled d or f shell, its levels are less sure, since r²SCAN misplaces such a shell.", "With the Fermi level at the valence-band top, the formation energy is 2.67 eV at a charge of +4, 2.28 eV at +2 and 6.08 eV at −2. By these runs those charges are never stable, and in a larger cell the defect may not keep them.", "Elemental Mn is taken as antiferromagnetic, body-centred cubic δ-Mn. That came out below α-Mn, the real form at room temperature, in the collinear magnetic orders that we calculated. With the Fermi level less than 0.21 eV above the valence-band top, or less than 0.73 eV below the conduction-band bottom, its energy is below zero, so it would form until it had pushed the Fermi level back."]}, "run_times": {"this_property": ["Our DFT code, r²SCAN single point (28 atoms, 20 k-points): 49 s on 4 vCPUs (Intel Xeon Platinum 8259CL).", "Our DFT code, HSE06 single point with band energies (28 atoms, 24 k-points, bands at 2 k-points): 4.1 min on 32 vCPUs (AMD EPYC).", "Our DFT code, r²SCAN single point with band energies (28 atoms, 48 k-points, bands at 4 k-points): 11 s on 16 vCPUs (AMD EPYC).", "Our DFT code, r²SCAN DFPT Γ-point phonons, permittivity and Born charges with their ground state (28 atoms, 24 k-points, further k-points of its own for the field's response): 2.6 min on 16 vCPUs (AMD EPYC).", "pydefect, finite-size charge corrections, 56 runs: 2 to 3 s each on 4 vCPUs, summing to 2.1 min.", "Its runs, timed or not, include those on the perfect crystal, and any on an element, but not those behind its hull of competing phases."]}}